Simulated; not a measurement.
{"fragment": "MoO2Cl", "formula": "MoO2Cl", "face": "Mo(321)", "about": "Part of a network of reactions for the thermal atomic layer deposition of Mo on itself. The slab was cut from the crystal at rev-vdW-DF2's lattice (a = 3.149 Å), and is 8.2 Å thick, with its lowest 45% of atoms held. It has narrow (110) terraces, between close-packed steps. In rev-vdW-DF2's tests of this slab with Cl, CO and an adatom, a finer k-mesh than the energies' moved an energy of adsorption by up to 0.02 eV (0.9%), a wider cell (where the site was the same) by 0.010 eV (0.5%), and more held layers by 0.007 eV (0.4%), where the percentages are of those energies' mean size.", "method": "Plane-wave PAW DFT. rev-vdW-DF2 made the structures and vibrations, from starts that learned potentials proposed, and r²SCAN+rVV10, optB88-vdW and RPBE are single points on those structures. optB88-vdW is close kin to rev-vdW-DF2, so their agreement shows little, and RPBE has no dispersion, so it binds large fragments too weakly. A star marks what is adsorbed. Each fragment is alone in its cell on a clean face, where a film that grows is crowded and rough. Energies are electronic, with no zero-point energy unless they say so. The slab is Mo66, with its lowest 30 atoms held, in a cell of 1.11 nm² by 22.5 Å, with a dipole correction. Its k-mesh is 2×2 shifted for structures and 3×3 for energies, which are extrapolated from a Gaussian smearing of 0.2 eV. Each energy had a search for lower electronic states. rev-vdW-DF2's also tested for a magnet, and the other methods have spin only where it found one. Free molecules and solids were relaxed in rev-vdW-DF2 too, in cells and meshes of their own, and each method has one cutoff for them and the slab. Atoms count as bonded within 1.22 times the sum of their covalent radii plus 0.1 Å, and hollows of different stacking aren't told apart. Wavenumbers are with the slab held still, so by the reduced mass the stretch of a bond to one of its atoms is too low, by up to about half where that atom is much the lighter.", "search": "The learned potential PET-MAD relaxed 112 starts, which were made by docking it at random sites. It then tried 64 changes to the lowest. Another learned potential relaxed 144 more starts. DFT relaxed 5 of the proposed structures.", "known_errors": ["Against 9 binding energies of H, O and small molecules on Ru, Rh and Ir, derived from measurements, the mean absolute error was 0.33 eV (29% of the mean size) in rev-vdW-DF2, 0.49 (43%) in r²SCAN+rVV10, 0.33 (29%) in optB88-vdW and 0.29 (25%) in RPBE. In rev-vdW-DF2, all of them were too strong. RPBE's error is mostly that of NH₃ and two alkanes, which it binds too weakly or not at all. In rev-vdW-DF2, 7 differences between them of over 0.2 eV (0.61 on average) were 25% off, and 100% had the right sign. So rev-vdW-DF2 missed our pass mark (0.2 eV and 25%, with differences under 50% off and 85% right in sign). Trends between faces are barely tested. No measured case had a halogen, a precursor or a large ligand, or was on Mo or a compound.", "In all 26 whole reactions that were checked against tabulated enthalpies (of metal halides, carbonyls and RuO₄), all four methods put the way from the gaseous precursor to the film too far uphill, by a mean 1.6 to 1.9 eV a molecule (47% to 57% of the mean size). Their spread doesn't show this error, and how it's shared among the steps is unknown.", "A random 75 early fragments were searched again, about three times as hard and from another seed. In rev-vdW-DF2 that found a state over 0.1 eV lower (3% of a mean formation energy) in 6 of them, by at most 0.8 eV. The larger ones among them had had about 50 to 65 starts on PET-MAD, where later ones have 112."], "first_starts_that_became_something_else_on_PET-MAD": {"MoO2* + Cl*": 25, "MoOCl* + O*": 3, "MoCl* + 2 O*": 1}, "adsorption_energy_eV": {"reaction": "MoO2Cl(g) → MoO2Cl*", "unpaired_electrons_in_the_gas": 1, "rev-vdW-DF2": -6.69, "r²SCAN+rVV10": -7.12, "optB88-vdW": -6.6, "RPBE": -4.86, "range": "2.26 eV, 36% of their mean size (0.52 eV without RPBE)", "signs": "agree"}, "formation_energy_eV": {"reaction": "Mo(solid) + HCl(g) + 2 H2O(g) → MoO2Cl* + 2.5 H2(g)", "rev-vdW-DF2": -4.92, "r²SCAN+rVV10": -5.17, "optB88-vdW": -5.14, "RPBE": -3.56, "range": "1.61 eV, 34% of their mean size (0.25 eV without RPBE)", "signs": "agree"}, "desorption": {"about": "Whole, by detailed balance with an ideal gas, assuming that every collision sticks with no barrier, on 15 sites a nm². It may react sooner. The adsorbate's atoms vibrate harmonically on a rigid slab, with imaginary modes and those under 50 cm⁻¹ raised to that, which understates the entropy of what is loosely bound.", "°C": [200, 300, 400], "rev-vdW-DF2_zero_point_change_on_adsorbing_eV": 0.02, "free_energy_of_adsorption_at_10_Pa_eV": {"rev-vdW-DF2": [-5.2, -4.9, -4.6], "r²SCAN+rVV10": [-5.62, -5.32, -5.02], "optB88-vdW": [-5.11, -4.8, -4.51], "RPBE": [-3.37, -3.07, -2.77]}, "log10_rate_constant_per_s": {"rev-vdW-DF2": [-51.6, -39.3, -30.7], "r²SCAN+rVV10": [-56.1, -43.0, -33.8], "optB88-vdW": [-50.6, -38.5, -30.0], "RPBE": [-32.1, -23.2, -17.0], "range": [24.0, 19.8, 16.8], "range_without_RPBE": [5.5, 4.5, 3.8]}}, "in_rev-vdW-DF2": {"bonded": "Mo to 6 Mo; Cl to 1 Mo; O to 3 Mo; O to 2 Mo", "bonds_to_the_slab_Å": {"Mo1–Mo(s)": [2.49, 2.66, 2.73, 2.85, 3.06, 3.22], "Cl2–Mo(s)": [2.55], "O3–Mo(s)": [2.06, 2.19, 2.19], "O4–Mo(s)": [1.99, 2.13]}, "own_bonds_Å": {"Mo1–Cl2": 2.48, "Mo1–O3": 2.07, "Mo1–O4": 2.05}, "bader_charge_e": -1.93, "bader_charges_e": {"Mo1": 0.87, "Cl2": -0.59, "O3": -1.13, "O4": -1.08}, "work_function_eV": {"clean": 4.45, "with_it": 4.64}, "d_band_centre_of_the_bonded_atoms_when_clean_eV": -0.2, "largest_move_of_a_slab_atom_Å": 0.19, "wavenumbers_cm-1": "73 103 147 156 190 259 284 317 399 420 473 497", "poses_and_their_eV_above_it_on_the_structures_mesh": [["Mo to 6 Mo; Cl to 1 Mo; O to 3 Mo; O to 2 Mo", 0.0], ["Mo to 6 Mo; Cl to 1 Mo; O to 2 Mo; O to 1 Mo", 0.15], ["Mo to 6 Mo; Cl to 3 Mo; O to 2 Mo; O to 3 Mo", 0.19], ["Mo to 6 Mo; Cl to 2 Mo; O to 3 Mo; O to 2 Mo", 0.37], ["Mo to 5 Mo; Cl to 2 Mo; O to 3 Mo; O to 2 Mo", 0.41]], "structure_Å": "Mo1 0.00 0.00 0.74; Cl2 -0.60 2.14 1.84; O3 1.92 -0.65 0.34; O4 -1.72 -0.85 1.46; Mo(s) -1.03 0.37 -1.49; Mo(s) 1.00 -1.56 -1.42; Mo(s) -0.08 2.77 -0.57; Mo(s) 2.01 1.10 -0.73; Mo(s) -1.08 -2.34 0.08; Mo(s) -3.13 -0.40 0.13; Mo(s) 3.86 -0.95 -0.64"}, "run_times": ["a search for a fragment's poses with the learned potential PET-MAD (70 atoms): 480 s on 16 vCPUs (AMD EPYC).", "relaxations with a learned potential, and not DFT (70 atoms): 28 s on one shared H100.", "rev-vdW-DF2 relaxation of a slab, 6 runs (66 to 70 atoms): 29 to 207 s each on 16 vCPUs (AMD EPYC).", "rev-vdW-DF2 single point on a slab, with a search for lower electronic states, 3 runs (66 to 70 atoms): 15 to 397 s each on 16 vCPUs (AMD EPYC).", "r²SCAN+rVV10 single point on a slab, with a search for lower electronic states, 2 runs (66 to 70 atoms): 109 to 196 s each on 16 vCPUs (AMD EPYC).", "optB88-vdW single point on a slab, with a search for lower electronic states, 2 runs (66 to 70 atoms): 31 to 70 s each on 16 vCPUs (AMD EPYC).", "RPBE single point on a slab, with a search for lower electronic states, 2 runs (66 to 70 atoms): 29 to 53 s each on 16 vCPUs (AMD EPYC).", "rev-vdW-DF2 force constants of an adsorbate by finite differences in the DFT code (70 atoms): 410 s on 16 vCPUs (AMD EPYC)."]}